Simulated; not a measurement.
{"formula": "Ca2MgPuO6", "space_group": "P2_1/c", "property": "magnetic ground state among collinear orders", "method": {"name": "r²SCAN", "program": "dft", "known_error": "On compounds of Ce, Yb and the actinides in our tests, it told rightly whether a magnet has a net moment or is an antiferromagnet in 29 of 41, and gave moments to 30 of 43 that have no magnetic order."}, "notes": ["The moments are spins alone, and a site's is that within a sphere whose radius is about 0.4 of its atom's shortest bond.", "A label such as O1 counts that element's sites, in the structure's order.", "The values with spin–orbit coupling rest on a further run, with no atom moved and the spins started along c. All the others leave it out. A small change in an actinide's spin doesn't show that the coupling matters little.", "A partly filled 5f shell has several states in r²SCAN, and a calculation can end in one that is up to 0.1 eV per atom above the lowest, with another gap and another ranking of the magnetic orders.", "The moments on plutonium are the spins alone, without the orbital moment, which opposes the spin and is usually as large or larger. The real moments on plutonium, and their order, may be quite different, or they may vanish.", "r²SCAN puts the filled 5f levels of plutonium too high and the empty ones too low, so the real gap may be much wider than r²SCAN's, as it was by 1.5 to 2 eV in our tests of three dioxides."], "caution": "Some of these results are doubtful; see the notes after them.", "values": {"magnetic_order": "ferromagnetic", "kind_of_order_is_decided_in_this_method": true, "net_moment_μB_per_formula_unit": 2.0, "magnetisation_T": 0.19, "site_moments_μB": {"Pu": 2.02, "O1": -0.07, "O2": -0.07, "O3": -0.06}, "with_spin_orbit": {"sizes_of_spin_moments_μB": {"Pu": 0.03}, "net_spin_moment_μB_per_formula_unit": 0.02}, "without_it_on_the_same_k_points": {"sizes_of_spin_moments_μB": {"Pu": 2.02}, "net_spin_moment_μB_per_formula_unit": 2.0}, "list_of_orders": [{"order": "parallel spins", "energy_meV_per_magnetic_atom": 0}, {"order": "spins opposed in none of the Pu–Pu pairs at 5.55 Å, half at 5.62 Å and all at 5.71 Å", "energy_meV_per_magnetic_atom": 1.1}, {"order": "spins opposed in all of the Pu–Pu pairs at 5.55 Å, half at 5.62 Å and all at 5.71 Å", "energy_meV_per_magnetic_atom": 1.1}, {"order": "spins opposed in all of the Pu–Pu pairs at 5.55 Å, none at 5.62 Å and none at 5.71 Å", "energy_meV_per_magnetic_atom": 1.2}]}, "structure": {"cell": {"a": 5.55, "b": 5.715, "c": 9.67, "beta": 124.79}, "sites": [["Ca", "4e", 0.2336, 0.0547, 0.7476], ["Mg", "2a", 0, 0, 0], ["Pu", "2d", 0.5, 0, 0.5], ["O", "4e", 0.1482, 0.196, 0.448], ["O", "4e", 0.244, 0.7053, 0.4417], ["O", "4e", 0.3597, 0.0411, 0.2527]], "relaxed_in": "r²SCAN", "starting_structure": "a calculated one from the Alexandria database"}, "ground_state": {"method": "r²SCAN", "program": "dft", "energy_above_hull_meV_per_atom": 31}, "notes_on_the_results": {"notes": ["By their coarse meshes of k-points, the list's energies can be several meV off.", "This is the lowest state found from nine collinear starts. The list's distances and energies, per Pu, are from rougher runs with fewer k-points, on the structure relaxed from parallel spins. With the full k-points, and relaxed only where that promised a gain, the best other state (spins opposed in all of the pairs at 5.55 Å, half at 5.62 Å and all at 5.71 Å) lies 1.1 meV per Pu higher. The list leaves out further states, from +1.2 up."]}}